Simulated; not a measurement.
{"formula": "SrPd3Bi3", "space_group": "P6_3/m", "property": "electric field gradients and quadrupole couplings", "method": {"name": "r²SCAN+rVV10", "program": "our DFT code", "known_error": "In our tests on 74 crystals, 83 quadrupole couplings of various elements lay typically 10% from the measured ones, and within 25% four times in five, though small ones can be far off."}, "notes": ["The gradients are for atoms at rest. Vzz is the tensor's principal value of largest size. A coupling is the size of eQVzz/h, for the isotope's tabulated quadrupole moment Q (Stone, IAEA, INDC(NDS)-0833, 2021, and for Bi arXiv:2503.19488). The gradients are calculated with harder PAW data than usual, which can change the gradients at elements other than Bi by about a tenth.", "Spin–orbit coupling is left out, which can move the gradients at and beside Bi. In our tests it moved some heavy elements' by next to nothing, and Bi's in Bi₂Se₃ by over half.", "The gradient at Pd is what is left of large parts that cancel. In our repeats of gradients over 0.3 × 10²¹ V/m² that passed our other checks, our DFT code's and VASP's sizes differed by over a quarter at 3 of 36 sites of Pd and 12 of 55 of Pt."], "caution": "Some of these results are doubtful; see the notes after them.", "structure": {"cell": {"a": 9.22, "c": 4.75}, "sites": [["Sr", "2c", "1/3", "2/3", 0.25], ["Pd", "6h", 0.4538, 0.062, 0.25], ["Bi", "6h", 0.2999, 0.262, 0.25]], "relaxed_in": "r²SCAN+rVV10", "starting_structure": "a calculated one from the Alexandria database"}, "values": {"sites": {"Sr": {"Vzz_1e21_V_per_m2": -0.07, "asymmetry": 0.0, "isotope": "87Sr", "quadrupole_coupling_size_MHz": 0.552, "highest_NQR_line_MHz": 0.092}, "Pd": {"Vzz_1e21_V_per_m2": 8.25, "asymmetry": 0.66, "isotope": "105Pd", "quadrupole_coupling_size_MHz": 132, "highest_NQR_line_MHz": 36.9}, "Bi": {"Vzz_1e21_V_per_m2": -25.8, "asymmetry": 0.36, "Vzz_axis": "at right angles to c", "isotope": "209Bi", "quadrupole_coupling_size_MHz": 263, "highest_NQR_line_MHz": 43.4}}}, "ground_state": {"method": "r²SCAN+rVV10", "program": "our DFT code", "energy_above_hull_meV_per_atom": 79, "magnetic_order": "none"}, "notes_on_the_results": {"notes": ["By Löwdin's projections, Bi's p orbital along the axis of Vzz holds 1.14 electrons, and the two across it 1.02 each on average. These counts move charge from anions to cations, so they compare only between sites with like neighbours, and to about 0.03 electron. In our tests an imbalance of under 0.2 electron followed the gradient poorly.", "At Sr and Pd, a coarser mesh of k-points may change the gradient by up to a quarter, or by 0.04 × 10²¹ V/m² where it is small."]}, "run_times": {"this_property": ["Our DFT code, r²SCAN+rVV10 single point with electric field gradients, 2 runs (14 atoms, 800 eV cutoff): 33 s (686 k-points) and 52 s (396 k-points) on 16 vCPUs.", "Our DFT code, r²SCAN+rVV10 single point (14 atoms, 396 k-points): 11 s on 16 vCPUs (AMD EPYC).", "Together these used 26 vCPU-minutes."]}}